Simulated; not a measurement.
{"series": "H₂ splitting across the bonds of amorphous HfAl₂O₅", "what_changes": "the bond", "about": "These values are gathered from the members' own records, and the series may have further members that aren't given here. A pair of members is compared in the methods that have both. The methods disagree on it if two put it in opposite orders, each by more than any stated margin, and it's otherwise too close to tell if one is within that margin. Signs are counted likewise. A percentage is null where the mean size is within the margin. Agreement between methods doesn't show that they're right.", "quantities": [{"quantity": "the lowest top over the free gas, in eV", "methods_and_checks": ["Plane-wave PAW DFT in VASP 6.6.1, at Γ, in periodic amorphous cells with no surface, which a learned potential quenched or annealed and DFT relaxed. The learned potential PET-MAD searched the bonds, and r²SCAN+rVV10 repeated a few. The other methods are single points at its structures. A molecule H–Y splits across a bond M–X, to give M–Y and X–H. It reacts, with no second one to help it, and energies have no zero-point term. A top is a path's highest saddle, and its barrier counts from the lowest minimum found before it, inside the film. A lowest value is among the few bonds that DFT repeated, and a typical one is a mean over about three near the potential's median. Energies over the free gas include the strain of making room in a cell of fixed volume, which a surface would spare, and which can outweigh the bonds' own energies in a dense film or for a large molecule. At a metal, Y usually ends among several cations, of which M is only one and needn't be the nearest, so a film's different bonds can give much the same products. In a silicate X may have no second Si, so that the reaction there cuts no bridge between two Si. These reactions missed our thin check against measurements: the lowest energies of reaction were about 1.1 eV (530%) too low, the measured ones lay between our lowest and typical ones, and one of three orders was wrong. In small molecules all four functionals put such tops about 0.2 eV (15%) under CCSD(T)'s, so their agreement doesn't bound the error. A typical value is also unsure by about 0.2 eV (11 to 27%), from the choice of bonds. In films with a metal, a harder search moved values by up to 0.4 eV (about half their size), and a large molecule's typical ones by far more."], "members": [{"member": "Al–O", "note": "With the gas taken from the path's start, the film relaxes to a form 0.36 eV over its first, so energies over the bare film may be too high by as much, and the barrier off by as much.", "r²SCAN+rVV10": 0.72, "r²SCAN": 0.83, "rev-vdW-DF2": 0.97, "PBE0-D3(BJ)": 0.63}, {"member": "Hf–O", "note": "M and X stay bonded.", "r²SCAN+rVV10": 1.3, "r²SCAN": 1.43, "rev-vdW-DF2": 1.34, "PBE0-D3(BJ)": 1.19}], "agreement": {"margin": 0.1, "all methods": {"on_each_member's_sign": {"agree": 2, "disagree": 0}, "on_each_pair's_order": {"agree": 1, "disagree": 0}}, "r²SCAN against r²SCAN+rVV10": {"on_each_member's_sign": {"agree": 2, "disagree": 0}, "on_each_pair's_order": {"agree": 1, "disagree": 0}, "mean_difference": 0.12, "mean_absolute_difference_as_percent_of_the_mean_size": 11.9, "mean_absolute_difference_in_changes_between_members_as_percent_of_their_mean_size": 3.4}, "rev-vdW-DF2 against r²SCAN+rVV10": {"on_each_member's_sign": {"agree": 2, "disagree": 0}, "on_each_pair's_order": {"agree": 1, "disagree": 0}, "mean_difference": 0.145, "mean_absolute_difference_as_percent_of_the_mean_size": 14.4, "mean_absolute_difference_in_changes_between_members_as_percent_of_their_mean_size": 36.2}, "PBE0-D3(BJ) against r²SCAN+rVV10": {"on_each_member's_sign": {"agree": 2, "disagree": 0}, "on_each_pair's_order": {"agree": 1, "disagree": 0}, "mean_difference": -0.1, "mean_absolute_difference_as_percent_of_the_mean_size": 9.9, "mean_absolute_difference_in_changes_between_members_as_percent_of_their_mean_size": 3.4}}}, {"quantity": "the barrier at the bond with the lowest top, in eV", "methods_and_checks": ["Plane-wave PAW DFT in VASP 6.6.1, at Γ, in periodic amorphous cells with no surface, which a learned potential quenched or annealed and DFT relaxed. The learned potential PET-MAD searched the bonds, and r²SCAN+rVV10 repeated a few. The other methods are single points at its structures. A molecule H–Y splits across a bond M–X, to give M–Y and X–H. It reacts, with no second one to help it, and energies have no zero-point term. A top is a path's highest saddle, and its barrier counts from the lowest minimum found before it, inside the film. A lowest value is among the few bonds that DFT repeated, and a typical one is a mean over about three near the potential's median. Energies over the free gas include the strain of making room in a cell of fixed volume, which a surface would spare, and which can outweigh the bonds' own energies in a dense film or for a large molecule. At a metal, Y usually ends among several cations, of which M is only one and needn't be the nearest, so a film's different bonds can give much the same products. In a silicate X may have no second Si, so that the reaction there cuts no bridge between two Si. These reactions missed our thin check against measurements: the lowest energies of reaction were about 1.1 eV (530%) too low, the measured ones lay between our lowest and typical ones, and one of three orders was wrong. In small molecules all four functionals put such tops about 0.2 eV (15%) under CCSD(T)'s, so their agreement doesn't bound the error. A typical value is also unsure by about 0.2 eV (11 to 27%), from the choice of bonds. In films with a metal, a harder search moved values by up to 0.4 eV (about half their size), and a large molecule's typical ones by far more."], "members": [{"member": "Al–O", "note": "With the gas taken from the path's start, the film relaxes to a form 0.36 eV over its first, so energies over the bare film may be too high by as much, and the barrier off by as much.", "r²SCAN+rVV10": 0.39, "r²SCAN": 0.37, "rev-vdW-DF2": 0.56, "PBE0-D3(BJ)": 0.37}, {"member": "Hf–O", "note": "M and X stay bonded.", "r²SCAN+rVV10": 0.53, "r²SCAN": 0.54, "rev-vdW-DF2": 0.41, "PBE0-D3(BJ)": 0.54}], "agreement": {"margin": 0.1, "all methods": {"on_each_member's_sign": {"agree": 2, "disagree": 0}, "on_each_pair's_order": {"agree": 0, "disagree": 1}}, "r²SCAN against r²SCAN+rVV10": {"on_each_member's_sign": {"agree": 2, "disagree": 0}, "on_each_pair's_order": {"agree": 1, "disagree": 0}, "mean_difference": -0.005, "mean_absolute_difference_as_percent_of_the_mean_size": 3.3, "mean_absolute_difference_in_changes_between_members_as_percent_of_their_mean_size": 21.4}, "rev-vdW-DF2 against r²SCAN+rVV10": {"on_each_member's_sign": {"agree": 2, "disagree": 0}, "on_each_pair's_order": {"agree": 0, "disagree": 1}, "mean_difference": 0.025, "mean_absolute_difference_as_percent_of_the_mean_size": 31.5, "mean_absolute_difference_in_changes_between_members_as_percent_of_their_mean_size": 207.1}, "PBE0-D3(BJ) against r²SCAN+rVV10": {"on_each_member's_sign": {"agree": 2, "disagree": 0}, "on_each_pair's_order": {"agree": 1, "disagree": 0}, "mean_difference": -0.005, "mean_absolute_difference_as_percent_of_the_mean_size": 3.3, "mean_absolute_difference_in_changes_between_members_as_percent_of_their_mean_size": 21.4}}}, {"quantity": "the lowest energy of reaction, in eV", "methods_and_checks": ["Plane-wave PAW DFT in VASP 6.6.1, at Γ, in periodic amorphous cells with no surface, which a learned potential quenched or annealed and DFT relaxed. The learned potential PET-MAD searched the bonds, and r²SCAN+rVV10 repeated a few. The other methods are single points at its structures. A molecule H–Y splits across a bond M–X, to give M–Y and X–H. It reacts, with no second one to help it, and energies have no zero-point term. A top is a path's highest saddle, and its barrier counts from the lowest minimum found before it, inside the film. A lowest value is among the few bonds that DFT repeated, and a typical one is a mean over about three near the potential's median. Energies over the free gas include the strain of making room in a cell of fixed volume, which a surface would spare, and which can outweigh the bonds' own energies in a dense film or for a large molecule. At a metal, Y usually ends among several cations, of which M is only one and needn't be the nearest, so a film's different bonds can give much the same products. In a silicate X may have no second Si, so that the reaction there cuts no bridge between two Si. These reactions missed our thin check against measurements: the lowest energies of reaction were about 1.1 eV (530%) too low, the measured ones lay between our lowest and typical ones, and one of three orders was wrong. In small molecules all four functionals put such tops about 0.2 eV (15%) under CCSD(T)'s, so their agreement doesn't bound the error. A typical value is also unsure by about 0.2 eV (11 to 27%), from the choice of bonds. In films with a metal, a harder search moved values by up to 0.4 eV (about half their size), and a large molecule's typical ones by far more."], "members": [{"member": "Al–O", "note": "M and X stay bonded.", "r²SCAN+rVV10": 0.62, "r²SCAN": 0.73, "rev-vdW-DF2": 0.74, "PBE0-D3(BJ)": 0.45}, {"member": "Hf–O", "note": "M and X stay bonded.", "r²SCAN+rVV10": 0.52, "r²SCAN": 0.64, "rev-vdW-DF2": 0.74, "PBE0-D3(BJ)": 0.25}], "agreement": {"margin": 0.1, "all methods": {"on_each_member's_sign": {"agree": 2, "disagree": 0}, "on_each_pair's_order": {"agree": 0, "disagree": 0, "too_close_to_tell": 1}}, "r²SCAN against r²SCAN+rVV10": {"on_each_member's_sign": {"agree": 2, "disagree": 0}, "on_each_pair's_order": {"agree": 0, "disagree": 0, "too_close_to_tell": 1}, "mean_difference": 0.115, "mean_absolute_difference_as_percent_of_the_mean_size": 20.2, "mean_absolute_difference_in_changes_between_members_as_percent_of_their_mean_size": null}, "rev-vdW-DF2 against r²SCAN+rVV10": {"on_each_member's_sign": {"agree": 2, "disagree": 0}, "on_each_pair's_order": {"agree": 0, "disagree": 0, "too_close_to_tell": 1}, "mean_difference": 0.17, "mean_absolute_difference_as_percent_of_the_mean_size": 29.8, "mean_absolute_difference_in_changes_between_members_as_percent_of_their_mean_size": null}, "PBE0-D3(BJ) against r²SCAN+rVV10": {"on_each_member's_sign": {"agree": 2, "disagree": 0}, "on_each_pair's_order": {"agree": 0, "disagree": 0, "too_close_to_tell": 1}, "mean_difference": -0.22, "mean_absolute_difference_as_percent_of_the_mean_size": 38.6, "mean_absolute_difference_in_changes_between_members_as_percent_of_their_mean_size": null}}}, {"quantity": "a typical top over the free gas, in eV", "methods_and_checks": ["Plane-wave PAW DFT in VASP 6.6.1, at Γ, in periodic amorphous cells with no surface, which a learned potential quenched or annealed and DFT relaxed. The learned potential PET-MAD searched the bonds, and r²SCAN+rVV10 repeated a few. The other methods are single points at its structures. A molecule H–Y splits across a bond M–X, to give M–Y and X–H. It reacts, with no second one to help it, and energies have no zero-point term. A top is a path's highest saddle, and its barrier counts from the lowest minimum found before it, inside the film. A lowest value is among the few bonds that DFT repeated, and a typical one is a mean over about three near the potential's median. Energies over the free gas include the strain of making room in a cell of fixed volume, which a surface would spare, and which can outweigh the bonds' own energies in a dense film or for a large molecule. At a metal, Y usually ends among several cations, of which M is only one and needn't be the nearest, so a film's different bonds can give much the same products. In a silicate X may have no second Si, so that the reaction there cuts no bridge between two Si. These reactions missed our thin check against measurements: the lowest energies of reaction were about 1.1 eV (530%) too low, the measured ones lay between our lowest and typical ones, and one of three orders was wrong. In small molecules all four functionals put such tops about 0.2 eV (15%) under CCSD(T)'s, so their agreement doesn't bound the error. A typical value is also unsure by about 0.2 eV (11 to 27%), from the choice of bonds. In films with a metal, a harder search moved values by up to 0.4 eV (about half their size), and a large molecule's typical ones by far more."], "members": [{"member": "Al–O", "note": "It's over 3 bonds. The potential found a path of this reaction's own at only 15 of 24 random bonds. M and X stay bonded at 3 of them.", "r²SCAN+rVV10": 2.6, "r²SCAN": 2.73, "rev-vdW-DF2": 2.66, "PBE0-D3(BJ)": 2.48}, {"member": "Hf–O", "note": "It's over 3 bonds. M and X stay bonded at 3 of them.", "r²SCAN+rVV10": 2.39, "r²SCAN": 2.5, "rev-vdW-DF2": 2.49, "PBE0-D3(BJ)": 2.23}], "agreement": {"margin": 0.1, "all methods": {"on_each_member's_sign": {"agree": 2, "disagree": 0}, "on_each_pair's_order": {"agree": 1, "disagree": 0}}, "r²SCAN against r²SCAN+rVV10": {"on_each_member's_sign": {"agree": 2, "disagree": 0}, "on_each_pair's_order": {"agree": 1, "disagree": 0}, "mean_difference": 0.12, "mean_absolute_difference_as_percent_of_the_mean_size": 4.8, "mean_absolute_difference_in_changes_between_members_as_percent_of_their_mean_size": 9.5}, "rev-vdW-DF2 against r²SCAN+rVV10": {"on_each_member's_sign": {"agree": 2, "disagree": 0}, "on_each_pair's_order": {"agree": 1, "disagree": 0}, "mean_difference": 0.08, "mean_absolute_difference_as_percent_of_the_mean_size": 3.2, "mean_absolute_difference_in_changes_between_members_as_percent_of_their_mean_size": 19.0}, "PBE0-D3(BJ) against r²SCAN+rVV10": {"on_each_member's_sign": {"agree": 2, "disagree": 0}, "on_each_pair's_order": {"agree": 1, "disagree": 0}, "mean_difference": -0.14, "mean_absolute_difference_as_percent_of_the_mean_size": 5.6, "mean_absolute_difference_in_changes_between_members_as_percent_of_their_mean_size": 19.0}}}, {"quantity": "a typical energy of reaction, in eV", "methods_and_checks": ["Plane-wave PAW DFT in VASP 6.6.1, at Γ, in periodic amorphous cells with no surface, which a learned potential quenched or annealed and DFT relaxed. The learned potential PET-MAD searched the bonds, and r²SCAN+rVV10 repeated a few. The other methods are single points at its structures. A molecule H–Y splits across a bond M–X, to give M–Y and X–H. It reacts, with no second one to help it, and energies have no zero-point term. A top is a path's highest saddle, and its barrier counts from the lowest minimum found before it, inside the film. A lowest value is among the few bonds that DFT repeated, and a typical one is a mean over about three near the potential's median. Energies over the free gas include the strain of making room in a cell of fixed volume, which a surface would spare, and which can outweigh the bonds' own energies in a dense film or for a large molecule. At a metal, Y usually ends among several cations, of which M is only one and needn't be the nearest, so a film's different bonds can give much the same products. In a silicate X may have no second Si, so that the reaction there cuts no bridge between two Si. These reactions missed our thin check against measurements: the lowest energies of reaction were about 1.1 eV (530%) too low, the measured ones lay between our lowest and typical ones, and one of three orders was wrong. In small molecules all four functionals put such tops about 0.2 eV (15%) under CCSD(T)'s, so their agreement doesn't bound the error. A typical value is also unsure by about 0.2 eV (11 to 27%), from the choice of bonds. In films with a metal, a harder search moved values by up to 0.4 eV (about half their size), and a large molecule's typical ones by far more."], "members": [{"member": "Al–O", "note": "It's over 3 bonds. The potential found a path of this reaction's own at only 15 of 24 random bonds. M and X stay bonded at 3 of them.", "r²SCAN+rVV10": 1.82, "r²SCAN": 1.95, "rev-vdW-DF2": 1.86, "PBE0-D3(BJ)": 1.66}, {"member": "Hf–O", "note": "It's over 3 bonds. M and X stay bonded at 3 of them.", "r²SCAN+rVV10": 1.93, "r²SCAN": 2.05, "rev-vdW-DF2": 2.04, "PBE0-D3(BJ)": 1.73}], "agreement": {"margin": 0.1, "all methods": {"on_each_member's_sign": {"agree": 2, "disagree": 0}, "on_each_pair's_order": {"agree": 0, "disagree": 0, "too_close_to_tell": 1}}, "r²SCAN against r²SCAN+rVV10": {"on_each_member's_sign": {"agree": 2, "disagree": 0}, "on_each_pair's_order": {"agree": 0, "disagree": 0, "too_close_to_tell": 1}, "mean_difference": 0.125, "mean_absolute_difference_as_percent_of_the_mean_size": 6.7, "mean_absolute_difference_in_changes_between_members_as_percent_of_their_mean_size": 9.1}, "rev-vdW-DF2 against r²SCAN+rVV10": {"on_each_member's_sign": {"agree": 2, "disagree": 0}, "on_each_pair's_order": {"agree": 1, "disagree": 0}, "mean_difference": 0.075, "mean_absolute_difference_as_percent_of_the_mean_size": 4.0, "mean_absolute_difference_in_changes_between_members_as_percent_of_their_mean_size": 63.6}, "PBE0-D3(BJ) against r²SCAN+rVV10": {"on_each_member's_sign": {"agree": 2, "disagree": 0}, "on_each_pair's_order": {"agree": 0, "disagree": 0, "too_close_to_tell": 1}, "mean_difference": -0.18, "mean_absolute_difference_as_percent_of_the_mean_size": 9.6, "mean_absolute_difference_in_changes_between_members_as_percent_of_their_mean_size": 36.4}}}]}